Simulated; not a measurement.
{"formula": "Y4RuCu", "space_group": "C2/c", "property": "electric field gradients and quadrupole couplings", "method": {"name": "r²SCAN", "program": "dft", "known_error": "In our tests on 74 crystals, 83 quadrupole couplings of various elements lay typically 10% from the measured ones, and within 25% four times in five, though small ones can be far off."}, "notes": ["The gradients are for atoms at rest. Vzz is the tensor's principal value of largest size. A coupling is the size of eQVzz/h, for the isotope's tabulated quadrupole moment Q (Stone, IAEA, INDC(NDS)-0833, 2021). A site's number counts its element's sites in the structure's order."], "caution": "Some of these results are doubtful; see the notes after them.", "structure": {"cell": {"a": 8.243, "b": 12.165, "c": 6.274, "beta": 103.79}, "sites": [["Y", "8f", 0.1004, 0.1732, 0.0302], ["Y", "8f", 0.1963, 0.4216, 0.4326], ["Ru", "4e", 0, 0.0028, 0.25], ["Cu", "4e", 0, 0.6298, 0.25]], "relaxed_in": "r²SCAN", "starting_structure": "a calculated one from the Alexandria database"}, "values": {"sites": {"Y1": {"Vzz_1e21_V_per_m2": 6.43, "asymmetry": 0.57}, "Y2": {"Vzz_1e21_V_per_m2": -3.72, "asymmetry": 0.35}, "Ru": {"Vzz_1e21_V_per_m2": 13.2, "asymmetry": 0.66, "isotope": "101Ru", "quadrupole_coupling_size_MHz": 147, "highest_NQR_line_MHz": 41.1}, "Cu": {"Vzz_1e21_V_per_m2": 3.2, "asymmetry": 0.56, "Vzz_axis": "at 16° to its shortest bond (to Y)", "isotope": "63Cu", "quadrupole_coupling_size_MHz": 17.0, "highest_NQR_line_MHz": 8.94}}}, "ground_state": {"method": "r²SCAN", "program": "dft", "energy_above_hull_meV_per_atom": 51, "magnetic_order": "none"}, "notes_on_the_results": {"notes": ["By Löwdin's projections, Cu's d orbitals hold 9.70 electrons, and dxy + dx²−y² − (dxz + dyz)/2 − dz² is 0.00, with z along the axis of Vzz. These counts move charge from anions to cations, so they compare only between sites with like neighbours, and to about 0.03 electron. A positive imbalance makes Vzz more positive, but uneven p orbitals, which aren't counted, often outweigh it.", "At Y1, Y2 and Ru, a coarser mesh of k-points may change the gradient by up to a quarter, or by 0.04 × 10²¹ V/m² where it is small."]}, "run_times": {"this_property": ["r²SCAN single point with electric field gradients, 2 runs (12 atoms): 20 s (288 k-points) and 46 s (640 k-points) on 16 vCPUs.", "r²SCAN single point (12 atoms, 288 k-points): 23 s on 16 vCPUs (Intel Xeon).", "Together these used 24 vCPU-minutes."]}}